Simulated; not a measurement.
{"formula": "Mg2Rh3Te", "space_group": "P-3m1", "property": "electric field gradients and quadrupole couplings", "method": {"name": "r²SCAN", "program": "dft", "known_error": "In our tests on 74 crystals, none a known magnet or with a U, 83 quadrupole couplings lay typically 10% from the measured ones, but small ones can be far off, and in four salts with nearly degenerate d orbitals Fe's Mössbauer splittings were mostly 1.6 to 3 times too large."}, "notes": ["The gradients are for atoms at rest. Vzz is the tensor's principal value of largest size. A coupling is the size of eQVzz/h, for the isotope's tabulated quadrupole moment Q (Stone, IAEA, INDC(NDS)-0833, 2021). A site's number counts its element's sites in the structure's order.", "Spin–orbit coupling is left out, which can move the gradients at and beside Te. In our tests it moved some heavy elements' by next to nothing, and Bi's in Bi₂Se₃ by over half.", "The gradients are those of the magnetic state, whose order, uneven filling of the orbitals or slight distortion can give a site a gradient or an asymmetry that the structure's symmetry forbids. Where it makes a site's atoms differ, the largest is given. An NQR line leaves out the hyperfine field of that order, which would split it.", "The remaining notes are on the crystal's structure and ground state.", "The magnetic orders were compared without spin–orbit coupling, which is strong on Rh, and can change which is lowest."], "caution": "Some of these results are doubtful; see the notes after them.", "structure": {"cell": {"a": 4.464, "c": 5.409}, "sites": [["Mg", "2d", "1/3", "2/3", 0.1478], ["Rh", "1a", 0, 0, 0], ["Rh", "2d", "1/3", "2/3", 0.6549], ["Te", "1b", 0, 0, 0.5]], "relaxed_in": "r²SCAN", "starting_structure": "a calculated one from the Open Quantum Materials Database"}, "values": {"sites": {"Mg": {"Vzz_1e21_V_per_m2": 0.03}, "Rh1": {"Vzz_1e21_V_per_m2": 4.3, "asymmetry": 0.0}, "Rh2": {"Vzz_1e21_V_per_m2": -1.29, "asymmetry": 0.0}, "Te": {"Vzz_1e21_V_per_m2": -1.32, "asymmetry": 0.0}}}, "ground_state": {"method": "r²SCAN", "program": "dft", "energy_above_hull_meV_per_atom": 81, "magnetic_order": "ferromagnetic"}, "notes_on_the_results": {"notes": ["At Rh1, Rh2 and Te, a coarser mesh of k-points may change the gradient by up to a quarter, or by 0.04 × 10²¹ V/m² where it is small.", "At Mg the asymmetry comes out as 0.00, with Vzz along c (towards a neighbouring Rh), and 25Mg's coupling and highest NQR line as 0.145 and 0.043 MHz. Only Vzz is given as a value, and it shows only that the gradient is near zero, since in a metal so small a one may be mostly the k-mesh's noise.", "The remaining notes are on the crystal's structure and ground state.", "DFT often gives a metal weak moments that the real one lacks, so this one's may not be real."]}, "run_times": {"this_property": ["r²SCAN single point with electric field gradients, 2 runs (6 atoms, spin-polarised): 23 s (2,304 k-points) and 44 s (4,500 k-points) on 16 vCPUs (AMD EPYC)."]}}